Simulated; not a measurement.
{"formula": "La6Mg5Ga", "space_group": "Cmmm", "property": "Bader charges", "method": {"name": "r²SCAN, with Bader's analysis of the density", "program": "our DFT code", "known_error": "In our tests on over 100 crystals, our DFT code's and VASP's mean charges of an element differed by 0.01 e in the median, and by about 0.3 e at most, in perchlorates, where our DFT code's match a calculation with all the electrons."}, "notes": ["Sites are numbered by element in the order of the structure's list, and are given only where an element's atoms differ by 0.05 e or more.", "A Bader charge is not an oxidation state: in a salt it's usually smaller, and in an alloy it also counts how the atoms share the space.", "Our own script averages the atoms' charges, and gives any maximum of the density on a bond between two like atoms of a non-metal or metalloid to those atoms.", "Electrons between the atoms, as in an electride, count as an atom's unless the density has a maximum there."], "structure": {"cell": {"a": 5.546, "b": 16.669, "c": 7.933}, "sites": [["La", "4k", 0, 0, 0.2667], ["La", "8n", 0, 0.3397, 0.259], ["Mg", "2b", 0.5, 0, 0], ["Mg", "4i", 0, 0.1687, 0], ["Mg", "4j", 0, 0.1742, 0.5], ["Ga", "2c", 0.5, 0, 0.5]], "relaxed_in": "r²SCAN", "starting_structure": "a calculated one from the Alexandria database"}, "values": {"mean_charges_e": {"La": 0.74, "Mg": -0.55, "Ga": -1.72}, "charges_of_unlike_sites_e": {"La1": 0.81, "La2": 0.71, "Mg1": -0.58, "Mg2": -0.55, "Mg3": -0.53}, "mean_basin_volumes_Å3": {"La": 31.2, "Mg": 28.9, "Ga": 35.1}}, "ground_state": {"method": "r²SCAN", "program": "our DFT code", "energy_above_hull_meV_per_atom": 19, "magnetic_order": "none"}, "run_times": {"this_property": ["Our DFT code, r²SCAN single point with Bader charges (12 atoms, 300 k-points): 18 s on 16 vCPUs (AMD EPYC)."]}}